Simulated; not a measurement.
{"formula": "LaInGeSe4", "space_group": "P2_1", "property": "orbital make-up of the electronic states", "method": {"name": "r²SCAN+rVV10, with Löwdin's projections of the states", "program": "our DFT code", "known_error": "In our tests on 61 crystals, our DFT code and VASP agreed within 0.05 eV on a centre and 1 point on a share nine times in ten, but another choice of orbitals often changes a share by 10 to 60% of itself, and typically moves a centre by 0.1 eV, or by 0.3 for an early metal's d and 0.7 for a metal's p."}, "notes": ["Our DFT code projects the states on free atoms' orbitals, made orthogonal by Löwdin's method, and our own script averages over energy, so counts and shares are approximate.", "A shell's centre is the mean energy of the middle 80% of its filled states, over all its element's atoms, and its marks are the means around their 10% and 90% points. Its count includes its share of the bonds, so a formally empty shell has one too.", "Energies are from the valence-band top, and states are counted down to −12 eV, or −17 for La 5d, In 5s, In 5p, Ge 4s, Ge 4p and Se 4p. A shell may have gaps between its marks, so its centre is a mean and needn't be a level. Weight in a distant band can pull a mark far out, and the centre too.", "The shares of the highest filled and the lowest empty state are means over any states that are degenerate with them. Those within 0.3 eV can differ, since a flatter band nearby can outweigh that state.", "The rest of the states lies in shells that aren't named, such as most elements' outer s, or in no orbital, as between the atoms. Most metals' empty p shells aren't projected on, so their neighbours' counts and shares take in part of that weight.", "The d shell of La is wide enough to take in part of the neighbours' states, so its weight in the filled states can be too high.", "The f shell of La is empty in the free atom, so its count is mixed in from other states, and its weight in the filled states depends much on the projection.", "r²SCAN puts the empty f levels of La too low, so their share of the lowest empty states can be too high.", "These states are calculated without spin–orbit coupling, which would split In 5p and Se 4p.", "The remaining notes are on the crystal's structure and ground state.", "The gap in r²SCAN+rVV10 is typically 20 to 30% too narrow, by our tests."], "values": {"filled_shells": {"La 5d": {"electrons_per_atom": 1.7, "centre_eV": null, "lower_mark_eV": null, "upper_mark_eV": -1.2}, "La 4f": {"electrons_per_atom": 0.2, "centre_eV": -1.59, "lower_mark_eV": -3.4, "upper_mark_eV": -0.6}, "In 5s": {"electrons_per_atom": 1.9, "centre_eV": -2.85, "lower_mark_eV": -5.1, "upper_mark_eV": -0.4}, "In 5p": {"electrons_per_atom": 1.0, "centre_eV": null, "lower_mark_eV": null, "upper_mark_eV": -1.2}, "Ge 4s": {"electrons_per_atom": 1.3, "centre_eV": -9.69, "lower_mark_eV": -14.0, "upper_mark_eV": -6.7}, "Ge 4p": {"electrons_per_atom": 2.3, "centre_eV": null, "lower_mark_eV": null, "upper_mark_eV": -2.6}, "Se 4p": {"electrons_per_atom": 4.5, "centre_eV": -2.43, "lower_mark_eV": -5.1, "upper_mark_eV": -1.0}}, "shares_within_0.3_eV_of_the_valence_band_top_percent": {"Se 4p": 53, "In 5s": 33, "La 5d": 4, "Ge 4p": 2, "In 5p": 2, "La 4f": 2, "the rest": 3}, "shares_within_0.3_eV_of_the_conduction_band_bottom_percent": {"Se 4p": 31, "Ge 4s": 25, "La 5d": 19, "In 5p": 14, "La 4f": 3, "In 5s": 1, "Ge 4p": 1, "the rest": 6}, "shares_of_the_highest_filled_state_percent": {"Se 4p": 54, "In 5s": 34, "La 5d": 3, "La 4f": 2, "Ge 4p": 2, "In 5p": 1, "Ge 4s": 1, "the rest": 3}, "shares_of_the_lowest_empty_state_percent": {"Se 4p": 34, "Ge 4s": 25, "La 5d": 23, "In 5p": 10, "La 4f": 2, "Ge 4p": 1, "the rest": 5}}, "structure": {"cell": {"a": 6.873, "b": 7.046, "c": 8.628, "beta": 107.65}, "sites": [["La", "2a", 0.2317, 0, 0.0564], ["In", "2a", 0.2707, 0.9546, 0.5669], ["Ge", "2a", 0.2169, 0.5259, 0.8073], ["Se", "2a", 0.0089, 0.2539, 0.7678], ["Se", "2a", 0.0261, 0.2739, 0.2442], ["Se", "2a", 0.4151, 0.5683, 0.0836], ["Se", "2a", 0.4182, 0.5396, 0.6311]], "relaxed_in": "r²SCAN+rVV10", "starting_structure": "a calculated one from the Open Quantum Materials Database"}, "ground_state": {"method": "r²SCAN+rVV10", "program": "our DFT code", "energy_above_hull_meV_per_atom": 120, "magnetic_order": "none"}, "notes_on_the_results": {"notes": ["Part of La 5d lies far down, among the s bands, which pull its lower mark down to −11.5 eV, and can pull its centre too, which comes out at −3.34 eV, so neither is given as a value.", "Part of In 5p lies far down, among the s bands, which pull its lower mark down to −13.1 eV, and can pull its centre too, which comes out at −4.30 eV, so neither is given as a value.", "Part of Ge 4p lies far down, among the s bands, which pull its lower mark down to −12.7 eV, and can pull its centre too, which comes out at −5.83 eV, so neither is given as a value."]}, "run_times": {"this_property": ["Our DFT code, r²SCAN+rVV10 single point with density of states (14 atoms, 48 k-points, 504-point k-mesh for the density of states): 93 s on 16 vCPUs (AMD EPYC)."]}}